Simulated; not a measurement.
{"formula": "Y5Ni2As", "space_group": "I4/mcm", "property": "electric field gradients and quadrupole couplings", "method": {"name": "r²SCAN", "program": "our DFT code", "known_error": "In our tests on 74 crystals, 83 quadrupole couplings of various elements lay typically 10% from the measured ones, and within 25% four times in five, though small ones can be far off."}, "notes": ["The gradients are for atoms at rest. Vzz is the tensor's principal value of largest size. A coupling is the size of eQVzz/h, for the isotope's tabulated quadrupole moment Q (Stone, IAEA, INDC(NDS)-0833, 2021). A site's number counts its element's sites in the structure's order.", "The gradient at Ni is less sure than the known error says. In our repeats of gradients over 0.3 × 10²¹ V/m² that passed our other checks, our DFT code's and VASP's sizes differed by over a quarter at 17 of 48 sites of Ni and 12 of 44 of Ir, against 4% of all others."], "caution": "Some of these results are doubtful; see the notes after them.", "structure": {"cell": {"a": 7.55, "c": 12.936}, "sites": [["Y", "4c", 0, 0, 0], ["Y", "16l", 0.1589, 0.6589, 0.141], ["Ni", "8h", 0.3703, 0.8703, 0], ["As", "4a", 0, 0, 0.25]], "relaxed_in": "r²SCAN", "starting_structure": "a guess, made by putting other elements into another crystal's structure, and relaxing or resizing it with learned potentials"}, "values": {"sites": {"Y1": {"Vzz_1e21_V_per_m2": 6.7, "asymmetry": 0.0}, "Y2": {"Vzz_1e21_V_per_m2": -3.47, "asymmetry": 0.16}, "Ni": {"Vzz_1e21_V_per_m2": -3.25, "asymmetry": 0.95, "isotope": "61Ni", "quadrupole_coupling_size_MHz": 12.7, "highest_NQR_line_MHz": 7.26}, "As": {"Vzz_1e21_V_per_m2": 0.6, "asymmetry": 0.0, "Vzz_axis": "along c (towards a neighbouring Y)", "isotope": "75As", "quadrupole_coupling_size_MHz": 4.5, "highest_NQR_line_MHz": 2.25}}}, "ground_state": {"method": "r²SCAN", "program": "our DFT code", "energy_above_hull_meV_per_atom": 59, "magnetic_order": "none"}, "notes_on_the_results": {"notes": ["By Löwdin's projections, As's p orbital along the axis of Vzz holds 1.34 electrons, and the two across it 1.34 each on average. These counts move charge from anions to cations, so they compare only between sites with like neighbours, and to about 0.03 electron. In our tests an imbalance of under 0.2 electron followed the gradient poorly.", "At Y1, Y2 and Ni, a coarser mesh of k-points may change the gradient by up to a quarter, or by 0.04 × 10²¹ V/m² where it is small.", "Where the asymmetry is near 1, Vzz's sign and axis say little."]}, "run_times": {"this_property": ["Our DFT code, r²SCAN single point with electric field gradients (16 atoms, 600 k-points): 25 s on 16 vCPUs (Intel Xeon).", "Our DFT code, r²SCAN single point with electric field gradients (16 atoms, 245 k-points): 49 s on 4 vCPUs (Intel Xeon).", "Our DFT code, r²SCAN single point (16 atoms, 245 k-points): 66 s on 4 vCPUs (Intel Xeon).", "Together these used 14 vCPU-minutes."]}}